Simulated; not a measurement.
{"formula": "Sc2S3", "space_group": "C2/m", "property": "lattice thermal conductivity", "of": {"temperature_K": 600}, "method": {"name": "the phonons' Boltzmann equation with three-phonon, four-phonon and isotope scattering, and wave-like tunnelling between branches, on forces from r²SCAN", "program": "The DFT code, phono3py 4.13 and FourPhonon 1.3, with our own scripts for the force constants", "known_error": "In our test of r²SCAN near 300 K on 44 crystals that are bonded in three dimensions, it lay typically 13% above single crystals' measured values and 50% above polycrystals', and one in ten was off by a factor of 2."}, "notes": ["The conductivity is a mean over directions, for the perfect lattice as it is at 0 K, whether or not that survives to this temperature.", "The force constants were fitted to the forces in 142 randomly displaced supercells, with Born charges found by perturbation theory with r²SCAN.", "The strongest bonds set the cubic forces' share, which says little of a loosely held atom.", "The carriers' medians are weighted by the heat that each mode carries, and that of the free path needn't be the product of the other two. These medians follow whichever modes still carry the heat, so more scattering can raise them.", "Branches are counted from the lowest at each wavevector.", "The phonons' mesh has 990 wavevectors, and a listed mode's share of the heat is that of all its equivalent wavevectors together. The modes nearest Γ also stand for the longer waves that the mesh misses, so their shares, and those of the lowest frequencies, depend on the mesh.", "Tunnelling between branches is in the conductivity, and is left out of the shares of the heat and of the medians.", "The grains' walls are taken to scatter every phonon. The values by axis within one grain have the bulk crystal's tunnelling.", "An element's sites are numbered in the order in which the structure lists them.", "Wavevectors q are in the reciprocal axes of the conventional cell.", "The remaining notes are on the crystal's structure and ground state.", "The gap in r²SCAN is typically 20 to 30% too narrow, by our tests."], "structure": {"cell": {"a": 6.404, "b": 11.076, "c": 6.37, "beta": 109.55}, "sites": [["Sc", "2a", 0, 0, 0], ["Sc", "2d", 0, 0.5, 0.5], ["Sc", "4g", 0, 0.3328, 0], ["S", "4i", 0.2622, 0, 0.7556], ["S", "8j", 0.2487, 0.338, 0.7595]], "relaxed_in": "r²SCAN", "starting_structure": "a calculated one from the Materials Project"}, "values": {"conductivity_W_per_m_K": 2.7, "conductivity_by_axis_W_per_m_K": {"a": 2.9, "b": 2.7, "c": 2.4}, "principal_conductivities_W_per_m_K": [2.3, 2.7, 2.9], "isotopically_pure_conductivity_W_per_m_K": 2.7, "conductivity_in_100_nm_grains_W_per_m_K": 2.1, "conductivity_by_axis_within_one_100_nm_grain_W_per_m_K": {"a": 2.3, "b": 2.2, "c": 1.9}, "frequency_below_which_heat_is_carried_in_100_nm_grains_cm-1": {"50%": 83, "90%": 204}, "percent_of_heat_by_the_lowest_three_branches_in_100_nm_grains": 73, "lattice_thermal_diffusivity_mm2_per_s": 1.4, "isochoric_heat_capacity_MJ_per_m3_K": 1.89, "heat_carriers": {"median_free_path_nm": 14, "median_speed_km_per_s": 3.3, "median_lifetime_ps": 3.8, "percent_of_heat_capacity_that_carries_half_the_heat": 1.1}, "frequency_below_which_heat_is_carried_cm-1": {"50%": 70, "90%": 180}, "percent_of_heat_by_frequency_cm-1": {"0 to 50": 34, "50 to 100": 38, "100 to 150": 12, "150 to 200": 8, "200 to 250": 2, "250 to 300": 3, "over 300": 4}, "percent_of_heat_by_branch": {"1": 28, "2": 26, "3": 25, "4": 1, "5": 2, "6": 2, "7 to 30": 16}, "modes_that_carry_the_most_heat": [{"branch": 3, "at": "q = (0, 0, 1/11)", "equivalent_wavevectors": 2, "frequency_cm-1": 30, "speed_km_per_s": 6.0, "lifetime_ps": 32, "percent_of_heat": 2.9}, {"branch": 2, "at": "q = (1/9, 0, −1/11)", "equivalent_wavevectors": 2, "frequency_cm-1": 23, "speed_km_per_s": 3.6, "lifetime_ps": 69, "percent_of_heat": 2.7}, {"branch": 3, "at": "q = (0, 1/5, 0)", "equivalent_wavevectors": 2, "frequency_cm-1": 40, "speed_km_per_s": 6.6, "lifetime_ps": 15, "percent_of_heat": 2.2}, {"branch": 3, "at": "q = (1/9, 0, 0)", "equivalent_wavevectors": 2, "frequency_cm-1": 39, "speed_km_per_s": 6.3, "lifetime_ps": 17, "percent_of_heat": 2.1}, {"branch": 1, "at": "q = (0, 1/5, 1/11)", "equivalent_wavevectors": 4, "frequency_cm-1": 29, "speed_km_per_s": 3.7, "lifetime_ps": 27, "percent_of_heat": 2.0}, {"branch": 1, "at": "q = (1/9, 0, −1/11)", "equivalent_wavevectors": 2, "frequency_cm-1": 23, "speed_km_per_s": 3.5, "lifetime_ps": 50, "percent_of_heat": 1.9}, {"branch": 1, "at": "q = (0, 1/5, 0)", "equivalent_wavevectors": 2, "frequency_cm-1": 21, "speed_km_per_s": 3.5, "lifetime_ps": 35, "percent_of_heat": 1.5}, {"branch": 2, "at": "q = (0, 1/5, 1/11)", "equivalent_wavevectors": 4, "frequency_cm-1": 30, "speed_km_per_s": 3.9, "lifetime_ps": 15, "percent_of_heat": 1.2}], "heat_capacity_weighted_anharmonic_linewidth_percent_of_frequency": 3.2, "cubic_forces_at_classical_thermal_displacements_percent_of_harmonic": 24, "four_phonon_percent_of_heat_carrying_phonons_scattering": 8, "tunnelling_percent_of_conductivity": 13}, "ground_state": {"method": "r²SCAN", "program": "dft", "energy_above_hull_meV_per_atom": 0, "magnetic_order": "none"}, "notes_on_the_results": {"notes": ["The direction of the lowest principal value lies 3° from the normal to a and b.", "The conductivity would be 9% higher without four-phonon scattering, and unchanged in the relaxation-time approximation.", "Our own correction for the longest sound waves, which phono3py's mesh samples poorly, gives 10% of the conductivity.", "Tunnelling isn't calculated again for the mean values without four-phonon scattering, with one isotope of each element and in grains, but is held at 0.33 W/(m K).", "By the fitted force constants, the lowest optical mode at Γ is 129 cm⁻¹, with 77% of its kinetic energy on Sc (54% on Sc1 and 24% on Sc3) and 23% on S (19% on S2); and the lowest mode of the waves that double the cell, at q = (1/2, 1/2, 1/2), is 74 cm⁻¹, with 60% of its kinetic energy on Sc (28% on Sc1 and 22% on Sc2) and 40% on S (30% on S2).", "A separate calculation of its harmonic spectrum, by frozen waves, found no imaginary mode at its own wavevectors."]}, "run_times": {"this_property": ["Drawing of randomly displaced supercells: 1 s on 4 vCPUs (Intel Xeon).", "r²SCAN single point, 112 runs: from 7 s (40 atoms, 9 k-points) to 21 s (50 atoms, 12 k-points) on 16 vCPUs (AMD EPYC), summing to 24 min.", "r²SCAN single point, 34 runs (30 atoms): from 17 s (2×2×2 k-mesh) to 28 s (12 k-points) on 4 vCPUs (AMD EPYC), summing to 12 min.", "r²SCAN DFPT permittivity and Born charges with their ground state (10 atoms, 80 k-points, further k-points of its own for the field's response): 30 s on 16 vCPUs (AMD EPYC).", "phono3py and FourPhonon, phonon Boltzmann transport with three-phonon scattering and randomly sampled four-phonon processes, after a fit of force constants to given forces (10 atoms, 990 three-phonon q-points): 12 min on 16 vCPUs (AMD EPYC).", "Together these used 11 vCPU-hours."]}}